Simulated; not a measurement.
{"property": "charge levels of a point defect", "host": "rutile GeO₂", "formula": "GeO2", "space_group": "P4_2/mnm", "defect": "a vacancy of Ge", "symbol": "v_Ge", "method": "The defects' values and the gaps are calculated by DFT, and not measured. The main ones are the hybrid HSE06's, with PBE0's and r²SCAN's beside them where those were obtained. The program is the DFT code (and for some runs version 0.2.0), a plane-wave PAW code, at 420 eV, with one mean-value k-point in each supercell. In every functional the cell is held at r²SCAN's lattice, and the host's sites and the distances between them are r²SCAN's. At each charge r²SCAN relaxed many starts in the small cell (sites, bonds made or broken, spins and random moves), and the best of those in the main cell. HSE06 then relaxed the best few at the charges that might be stable, with further starts where a carrier might settle on one atom. PBE0, whose gap is wider, relaxed HSE06's lowest states again. Charged cells have Kumagai and Oba's correction (Phys. Rev. B 89, 195205), by our own code, with the static permittivity. Band edges are the perfect crystal's in the same functional, a hybrid's from a coarse mesh plus r²SCAN's change to a fine one, and they aren't shifted to the measured gap. As a check of the size, r²SCAN's lowest structures were relaxed again in the large cell. There is no spin–orbit coupling, dispersion term or vibrational energy. Each run's spin is collinear and fixed. Open shells with no net spin were tried only on dangling bonds in a covalent crystal, or where some moments had turned over by themselves. Holes on separate anions were mostly tried only with parallel spins, so their net spin is undecided.", "known_error": "Against 60 measured levels of pairs, most of them in Si and none a deep one in an oxide, this method's HSE06 missed by 0.09 eV on average and by at most 0.42, so close levels or spins may be in the wrong order, and 14 of the 60 came out metastable or at or beyond a band's edge. Against 18 measured binding energies HSE06 missed by 0.21 eV on average and by at most 0.74, nearly always binding too strongly. Other functionals' values weren't checked against measurements. Levels in wide-gap oxides and nitrides are probably less sure, since they move with the share of exact exchange. The large cell moved about 95% of r²SCAN's levels and bindings by 0.09 eV or less, though it tends to move a layered host's further. Searching 61 defects again, with three times the random moves, found a lower state in HSE06 for 5 of them, by 0.2 to 0.5 eV, and at 7 of 183 stable charges.", "definitions": "Each charge has the lowest sites, shape and spin that were found for it, so a level may join states on unlike sites. Levels are thermodynamic. Stable charges, structures and unlabelled values are HSE06's. A level at or just beyond an edge is of a localised state, and may lie inside the real gap, above all where HSE06's is too narrow. Another functional's values are for the same charges, from its own valence band, and may lie outside its own gap. They're left out where no such state was obtained in it, or its lowest isn't counted. A state isn't counted if a carrier has over 30% of its weight spread on the far half of the atoms, so shallow, hydrogen-like levels are missing, and such a donor or acceptor shows as charged across the gap. Nor is one in which the host breaks down at an extreme charge, by joining its anions with more holes than the parts bring or by further atoms leaving their sites, though most that have a milder charge's shape do count, as do most pairs with v_O at +2. Such states weren't searched in full. A state's energy is its cell's less the perfect cell's, with its electrons exchanged at the valence band's top and no reservoir for its atoms. Its nearest atoms are in Å from its middle. An atom's moment is the spin in its share of the cell, which can be a neighbour's dangling bond's. A small v is a vacancy.", "notes_with_values_in_HSE06_unless_they_name_another_method": ["Some of these results are doubtful; see the notes after them."], "band_gap_eV": {"HSE06": 3.74, "PBE0": 4.47, "r2SCAN": 2.52}, "stable_charges_in_HSE06": [0, -1, -2, -3, -4], "charge_transition_levels": [{"transition": "(0/-1)", "above_valence_band_eV": {"HSE06": 1.7, "PBE0": 2.09, "r2SCAN": 0.78}, "below_conduction_band_in_HSE06_eV": 2.04}, {"transition": "(-1/-2)", "above_valence_band_eV": {"HSE06": 1.76, "PBE0": 2.14, "r2SCAN": 0.58, "r2SCAN_in_the_large_cell": 0.57}, "below_conduction_band_in_HSE06_eV": 1.98}, {"transition": "(-2/-3)", "above_valence_band_eV": {"HSE06": 1.83, "PBE0": 2.23, "r2SCAN": 0.9, "r2SCAN_in_the_large_cell": 0.9}, "below_conduction_band_in_HSE06_eV": 1.91}, {"transition": "(-3/-4)", "above_valence_band_eV": {"HSE06": 2.03, "PBE0": 2.42, "r2SCAN": 1.32, "r2SCAN_in_the_large_cell": 1.34}, "below_conduction_band_in_HSE06_eV": 1.71}], "states": [{"method": "HSE06", "charge": 0, "stable_for_fermi_levels_eV": [0.0, 1.7], "net_spin_μB": 2, "structure": "One O lies 0.87 Å from a 6-fold site of Ge, with 1 O at 1.21 Å. A 3-fold site of O is empty, 1.66 Å from the O. Its largest moments, in μB, are 1.19 on O and 0.53 on O.", "energy_eV": {"HSE06": 4307.741}, "of_which_Kumagai_Oba_correction_eV": 0, "nearest_atoms": ["O -0.13 0.13 -0.81", "O 0.16 -0.16 -1.95", "Ge -0.90 0.90 2.34", "O 0.69 2.18 -0.63", "O -2.18 -0.69 -0.63", "Ge 1.70 -1.70 0.81", "O -1.56 1.56 0.89", "O -1.60 1.60 -2.16", "O 2.28 -0.61 2.17", "O 0.61 -2.28 2.17", "O 2.34 -0.67 -0.60", "O 0.67 -2.34 -0.60"], "next_state_found": {"method": "HSE06", "higher_by_eV": {"HSE06": 0.19}, "net_spin_μB": 0, "structure": "One O lies between the sites, with 2 O at 1.43 Å. A 6-fold site of Ge is empty, 1.09 Å from the O. A 3-fold site of O is empty, 1.50 Å from the O. The two empty sites are 1.91 Å apart."}}, {"method": "HSE06", "charge": -1, "stable_for_fermi_levels_eV": [1.7, 1.76], "net_spin_μB": 1, "structure": "One O lies 0.91 Å from a 6-fold site of Ge, with 1 O at 1.32 Å. A 3-fold site of O is empty, 1.62 Å from the O. Its largest moments, in μB, are 0.74 on O and 0.17 on O.", "energy_eV": {"HSE06": 4309.444}, "of_which_Kumagai_Oba_correction_eV": 0.388, "nearest_atoms": ["O -0.11 0.11 -0.80", "O 0.20 -0.20 -2.04", "Ge -0.93 0.93 2.31", "Ge 1.65 -1.65 0.76", "O -2.21 -0.68 -0.64", "O 0.68 2.21 -0.64", "O -1.60 1.60 0.88", "O -1.64 1.64 -2.17", "O 2.25 -0.58 2.15", "O 0.58 -2.25 2.15", "O 0.67 -2.37 -0.62", "O 2.37 -0.67 -0.62", "O 0.60 2.05 2.21", "O -2.05 -0.60 2.21"], "next_state_found": {"method": "HSE06", "higher_by_eV": {"HSE06": 0.09}, "net_spin_μB": 1, "structure": "One O lies between the sites, with 1 O at 1.29 Å and 1 Ge at 2.16 Å. A 6-fold site of Ge is empty, 1.56 Å from the O. A 3-fold site of O is empty, 1.12 Å from the O. The two empty sites are 1.91 Å apart. Its largest moments, in μB, are 0.58 on O and 0.33 on O."}}, {"method": "HSE06", "charge": -2, "stable_for_fermi_levels_eV": [1.76, 1.83], "net_spin_μB": 2, "structure": "A 6-fold site of Ge is empty. Its largest moments, in μB, are 0.88 on O and 0.88 on O.", "energy_eV": {"HSE06": 4311.201}, "of_which_Kumagai_Oba_correction_eV": 1.004, "nearest_atoms": ["O -0.92 -0.89 1.51", "O 0.92 0.89 -1.51", "O -1.39 1.43 0.02", "O 1.39 -1.43 -0.02", "O 1.01 0.82 1.55", "O -1.02 -0.82 -1.55"], "next_state_found": {"method": "HSE06", "higher_by_eV": {"HSE06": 0.06}, "net_spin_μB": 2, "structure": "A 6-fold site of Ge is empty. Its largest moments, in μB, are 0.90 on O and 0.90 on O."}}, {"method": "HSE06", "charge": -3, "stable_for_fermi_levels_eV": [1.83, 2.03], "net_spin_μB": 1, "structure": "A 6-fold site of Ge is empty. Its largest moments, in μB, are 0.89 on O.", "energy_eV": {"HSE06": 4313.034}, "of_which_Kumagai_Oba_correction_eV": 1.903, "nearest_atoms": ["O -0.91 0.89 -1.49", "O 0.91 -0.91 1.52", "O -0.92 0.92 1.52", "O 1.40 1.43 -0.01", "O 0.92 -0.92 -1.53", "O -1.43 -1.41 -0.01"], "next_state_found": {"method": "HSE06", "higher_by_eV": {"HSE06": 0.23}, "net_spin_μB": 1, "structure": "A 6-fold site of Ge is empty. Its largest moments, in μB, are 0.84 on O."}}, {"method": "HSE06", "charge": -4, "stable_for_fermi_levels_eV": [2.03, 3.74], "net_spin_μB": 0, "structure": "A 6-fold site of Ge is empty.", "energy_eV": {"HSE06": 4315.065}, "of_which_Kumagai_Oba_correction_eV": 3.068, "nearest_atoms": ["O 0.92 -0.92 1.52", "O -0.92 0.92 -1.52", "O -0.92 0.92 1.52", "O 0.92 -0.92 -1.52", "O -1.42 -1.42 0.00", "O 1.42 1.42 0.00"]}], "search": {"charges_tried": [-6, -5, -4, -3, -2, -1, 0, 1, 2], "r2SCAN_relaxations_in_the_small_cell": 493, "r2SCAN_relaxations_in_the_main_cell": 45, "HSE06_relaxations": 40}, "host_crystal": {"lattice": "relaxed in r²SCAN", "primitive_cell_Å": ["0.0000 0.0000 2.8698", "4.4105 0.0000 0.0000", "0.0000 4.4105 0.0000"], "atoms_Å": ["Ge 0.0000 0.0000 0.0000", "Ge 2.2052 2.2052 1.4349", "O 1.3496 1.3496 0.0000", "O 3.0609 3.0609 0.0000", "O 0.8556 3.5549 1.4349", "O 3.5549 0.8556 1.4349"], "static_permittivity_in_r2SCAN_xx_yy_zz": [14.1, 14.1, 10.4], "supercells": {"small": {"atoms": 84, "nearest_image_Å": 9.7}, "main": {"atoms": 144, "nearest_image_Å": 12.3, "matrix": [[3, 0, 2], [-3, 2, 0], [-3, 0, 2]], "k_point": [0.23, -0.23, 0.25]}, "large": {"atoms": 360, "nearest_image_Å": 16.4}}}, "notes_on_the_results": {"notes_with_values_in_HSE06_unless_they_name_another_method": ["v_Ge(0) is metastable: in r²SCAN the same atoms are 0.27 eV lower as another defect, which isn't counted and wasn't itself searched. There: One O lies 0.83 Å from a 6-fold site of Ge, with 2 O at 1.37 to 1.53 Å. A 3-fold site of O is empty, 1.73 Å from the O.", "v_Ge(0) has more of the host's atoms off their sites than at -4, so its further carriers may be held by the rearranged host as much as by the defect.", "v_Ge(-1) has more of the host's atoms off their sites than at -4, so its further carriers may be held by the rearranged host as much as by the defect.", "v_Ge(-4) has a charge correction of 3.1 eV, so its energy is less sure.", "In r²SCAN, at some Fermi levels, the atoms of v_Ge are lower as another defect of charge +1, which isn't counted. There: One O lies 0.68 Å from a 6-fold site of Ge, with 2 O at 1.40 to 1.43 Å. A 3-fold site of O is empty, 1.97 Å from the O. Its largest moments, in μB, are 0.48 on O and 0.29 on O.", "v_Ge(+1) has a state in which atoms of the host have joined or left their sites to take the further holes, which isn't counted. It would lie under the less positive charges for a Fermi level below 1.40 eV.", "v_Ge(+2) has a state in which atoms of the host have joined or left their sites to take the further holes, which isn't counted. It would lie under the less positive charges for a Fermi level below 0.95 eV."]}, "run_times": ["search of many r²SCAN relaxations, four at a time, in the small cell, 9 runs (83 atoms): 331 to 3,170 s each on 16 vCPUs (AMD EPYC).", "r²SCAN relaxation, in the main cell, 46 runs: 38 to 472 s each on 8 vCPUs (AMD EPYC).", "HSE06 band edges, in the primitive cell (6 atoms): 9 s on 32 vCPUs (AMD EPYC).", "r²SCAN band edges, in the primitive cell, 2 runs (6 atoms): 5 to 11 s each on 32 vCPUs (AMD EPYC).", "HSE06 relaxation, in the main cell, 41 runs: 5 to 47 s each on one H100.", "r²SCAN relaxation, in the large cell, 6 runs: 5 to 18 s each on one H100.", "PBE0 relaxation, in the main cell, 6 runs: 5 to 12 s each on one H100.", "PBE0 band edges, in the primitive cell (6 atoms): 12 s on 32 vCPUs (AMD EPYC)."]}